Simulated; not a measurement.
{"fragment": "MoBr4", "formula": "MoBr4", "covered_by": "Br*, 6 in the cell, or 5.3 a nm²", "face": "Mo(110)", "about": "Part of a network of reactions for the thermal atomic layer deposition of Mo on itself. The slab was cut from the crystal at rev-vdW-DF2's lattice (a = 3.149 Å), and is 6.7 Å thick, with its lowest 50% of atoms held. In rev-vdW-DF2's tests of this slab with Cl, CO and an adatom, a finer k-mesh than the energies' moved an energy of adsorption by up to 0.03 eV (1.5%), a wider cell (where the site was the same) by 0.02 eV (0.8%), and more held layers by 0.02 eV (0.9%), where the percentages are of those energies' mean size. ", "method": "Plane-wave PAW DFT in our DFT code. rev-vdW-DF2 made the structures and vibrations, from starts that learned potentials proposed, and r²SCAN+rVV10, optB88-vdW and RPBE are single points on those structures. optB88-vdW is close kin to rev-vdW-DF2, so their agreement shows little. RPBE has no dispersion, so it binds large fragments too weakly, to the slab and to each other. A star marks what is adsorbed. Energies are electronic, with no zero-point energy unless they say so. PET-MAD ran with D3 dispersion. The slab is Mo64, with its lowest 32 atoms held, in a cell of 1.12 nm² by 25 Å, with a dipole correction. Its k-mesh is 2×2 shifted for structures and 3×3 for energies, which are extrapolated from a Gaussian smearing of 0.2 eV. Each energy had a search for lower electronic states. rev-vdW-DF2's also tested for a magnet, and the other methods have spin only where it found one. In a bond or a structure the slab's atoms are marked (s) and the layer's (l), and z is from the slab's highest atom under the layer alone. Atoms count as bonded within 1.22 times the sum of their covalent radii plus 0.1 Å, and hollows of different stacking aren't told apart. Wavenumbers are with the slab held still, so by the reduced mass the stretch of a bond to one of its atoms is too low, by up to about half where that atom is much the lighter. The layer is held still too, so the stretch of a heavy atom's bond to one of its light atoms can be several times too low. The layer's copies are spectators, and whatever the equation names is added to them. Every structure has that same count, which stay whole on the slab but are arranged anew, and its energy is taken against the layer alone, as its own search arranged it, which needn't be the lowest way. What is added can squeeze the spectators into the rest of a small cell, which can cost more than on a wide face at this coverage. Only a metal atom that is added, bare or in a complex, may bond to spectators, and not if one of its ligands is their like. Any other bond to one counts as another species, and so as another step. Whether such a layer would form, or last at a process's temperature, isn't tested here.", "the_layer_alone_in_rev-vdW-DF2": {"copies_by_their_bonds": {"Br to 3 Mo": 6}}, "known_errors": ["Against 9 binding energies of H, O and small molecules on Ru, Rh and Ir, derived from measurements, the mean absolute error was 0.33 eV (29% of the mean size) in rev-vdW-DF2, 0.49 (43%) in r²SCAN+rVV10, 0.33 (29%) in optB88-vdW and 0.29 (25%) in RPBE. In rev-vdW-DF2, all of them were too strong. RPBE's error is mostly that of NH₃ and two alkanes, which it binds too weakly or not at all. In rev-vdW-DF2, 7 differences between them of over 0.2 eV (0.61 on average) were 25% off, and 100% had the right sign. So rev-vdW-DF2 missed our pass mark (0.2 eV and 25%, with differences under 50% off and 85% right in sign). Trends between faces are barely tested. No measured case had a halogen, a precursor or a large ligand, or was on Mo or a compound.", "In all 26 whole reactions that were checked against tabulated enthalpies (of metal halides, carbonyls and RuO₄), all four methods put the way from the gaseous precursor to the film too far uphill, by a mean 1.6 to 1.9 eV a molecule (47% to 57% of the mean size). Their spread doesn't show this error, and how it's shared among the steps is unknown.", "That check is of clean faces. Among spectators only two values were checked, water's binding among O on Ru and CO's barrier to burning among O on Rh (with 0.44 of a layer, against the measured 0.5), and the mean absolute error was 0.18 eV (20% of the mean size) in rev-vdW-DF2, 0.33 (37%) in r²SCAN+rVV10, 0.18 (21%) in optB88-vdW and 0.27 (30%) in RPBE. These are too few for a pass.", "A lower arrangement may exist. A fragment that is no step's reactant has seldom had such a start.", "Of 161 random states and tops on covered faces, a search twice as long from another seed found one lower by over 0.1 eV for 29 (18%), by 1.12 eV at most, and only a higher one for 25. It found one for 1 of the 2 that had none.", "In 14 random cases with no spin in the narrower cells, VASP's r²SCAN+rVV10 gave the saddles' heights over their two ends within 0.008 eV of this program's on average (1.0% of their mean size), and 0.04 eV at worst."], "search": "The learned potential PET-MAD relaxed 56 starts, and then 32 changes to the lowest. The starts brought the free molecule down onto the layer or into a hole in it, or took its poses from the clean face, so a lower form may lie behind a barrier. One more had DFT's state on the clean face, held while the spectators settled. Some were set aside, as it bonded to a spectator (11 starts); it broke up (4 starts). Another learned potential relaxed the lowest again. DFT relaxed 5 of the proposed structures.", "reaction": "MoBr4(g) → MoBr4*", "its_energy_eV": {"covered": {"rev-vdW-DF2": -3.54, "r²SCAN+rVV10": -3.83, "optB88-vdW": -3.4, "RPBE": -0.55, "range": "3.28 eV, 116% of their mean size (0.43 eV without RPBE)", "signs": "agree"}, "clean": {"rev-vdW-DF2": -6.38, "r²SCAN+rVV10": -6.63, "optB88-vdW": -6.23, "RPBE": -4.08}}, "rise_from_the_clean_face_eV": {"rev-vdW-DF2": 2.84, "r²SCAN+rVV10": 2.79, "optB88-vdW": 2.83, "RPBE": 3.53, "range": "0.74 eV, 25% of their mean size (0.05 eV without RPBE)", "signs": "agree"}, "entrance": "PET-MAD pressed the molecule through the layer onto the slab and lifted it off in several ways, and DFT relaxed only the highest point of the lowest one or two, with the height of its centre held and springs that keep its bonds from stretching far, which can raise it. A point whose layer then moved by over 0.8 Å is passed over, so the easiest way in may be lower. It lay 3.6 Å from the slab, and at 0.10 eV against the free molecule in rev-vdW-DF2. It was still 1.4 Å above the layer there, so that energy probably comes from bending the molecule or rearranging the layer, which weren't told apart. It may be a real cost of getting ready to bind, or may be the search's. In rev-vdW-DF2 it takes 0.6 eV/Å to hold it there, so it's on a steep slope, and the top lies elsewhere.", "in_rev-vdW-DF2": {"bonded": "Mo to 3 Mo; Br to 1 Mo (×4)", "bonded_on_the_clean_face": "Mo to 3 Mo; Br to 3 Mo (×3); Br to 2 Mo", "bonds_to_the_slab_Å": {"Mo1–Mo(s)": [2.32, 3.4, 3.4], "Br2–Mo(s)": [2.7], "Br3–Mo(s)": [2.68], "Br4–Mo(s)": [2.68], "Br5–Mo(s)": [2.7]}, "own_bonds_Å": {"Mo1–Br2": 2.56, "Mo1–Br3": 2.56, "Mo1–Br4": 2.56, "Mo1–Br5": 2.56}, "bader_charge_e": -1.03, "bader_charges_e": {"Mo1": 0.91, "Br2": -0.49, "Br3": -0.48, "Br4": -0.48, "Br5": -0.49}, "work_function_eV": {"the_layer_alone": 4.43, "with_it": 4.55}, "moment_of_the_cell_μB": 0.94, "wavenumbers_cm-1": "53 62 68 86 106 107 111 113 117 121 165 174 226 228 237", "to_the_nearest_spectators_Å": ["Br3–Br(l) 3.42", "Br4–Br(l) 3.42", "Br5–Br(l) 3.47"], "structure_Å": "Mo1 0.00 0.00 2.16; Br2 2.49 0.36 2.65; Br3 -0.53 2.45 2.67; Br4 -2.49 -0.33 2.67; Br5 0.49 -2.47 2.65; Mo(s) -2.64 -0.04 0.01; Mo(s) 0.07 -0.05 -0.16; Mo(s) -0.85 2.50 0.01; Mo(s) 2.77 -0.04 0.00; Mo(s) 0.96 -2.60 0.00; Br(l) 2.50 3.88 1.99; Br(l) -2.81 -3.66 1.98; Br(l) 3.34 -4.36 2.05"}, "doubts": ["Some of these results are doubtful; see the notes after them."], "notes_on_the_results": {"doubts": ["On PET-MAD 6 of 56 starts of MoBr4* broke up, so it may split where it reaches the slab, as most of those starts put it in a ready hole in the layer. Its state is only the lowest that stayed whole.", "In rev-vdW-DF2 4 of 6 starts of MoBr4* on the clean face didn't stay as they were. The lowest of those became Mo* + 4 Br*, 1.16 eV below the given state, which may be short-lived.", "On PET-MAD 110 of 112 starts of MoBr4* on the clean face broke up, so it may split as it lands. Its state is only the lowest that stayed whole."]}, "run_times": ["a search for a fragment's layers with the learned potential PET-MAD (78 atoms): 1,186 s on 16 vCPUs (AMD EPYC).", "anneals by molecular dynamics, and relaxations with a learned potential, and not DFT (70 atoms): 137 s on one shared H100.", "relaxations with a learned potential, and not DFT, 2 runs (70 to 75 atoms): 1 to 2 s each on one shared H100.", "rev-vdW-DF2 relaxation of a slab in our DFT code, 9 runs (70 to 75 atoms): 35 to 573 s each on 16 vCPUs (AMD EPYC, Intel Xeon).", "rev-vdW-DF2 single point on a slab in our DFT code, with a search for lower electronic states, 8 runs (70 to 75 atoms): 18 to 1,740 s each on 16 vCPUs (AMD EPYC, Intel Xeon).", "a search for a fragment's poses with the learned potential PET-MAD (69 atoms): 486 s on 16 vCPUs (AMD EPYC).", "a search for a fragment's poses among spectators with the learned potential PET-MAD (75 atoms): 456 s on 16 vCPUs (AMD EPYC).", "a search for spectators' places around a held fragment with the learned potential PET-MAD (75 atoms): 59 s on 16 vCPUs (AMD EPYC).", "r²SCAN+rVV10 single point on a slab in our DFT code, with a search for lower electronic states, 4 runs (70 to 75 atoms): 139 to 517 s each on 16 vCPUs (AMD EPYC, Intel Xeon).", "optB88-vdW single point on a slab in our DFT code, with a search for lower electronic states, 4 runs (70 to 75 atoms): 40 to 940 s each on 16 vCPUs (AMD EPYC, Intel Xeon).", "RPBE single point on a slab in our DFT code, with a search for lower electronic states, 4 runs (70 to 75 atoms): 38 to 299 s each on 16 vCPUs (AMD EPYC, Intel Xeon).", "rev-vdW-DF2 force constants of an adsorbate by finite differences in our DFT code (75 atoms): 956 s on 16 vCPUs (Intel Xeon).", "rev-vdW-DF2 relaxation with a molecule's height held in our DFT code, with the learned potential PET-MAD choosing the steps (75 atoms): 233 s on 16 vCPUs (AMD EPYC)."]}